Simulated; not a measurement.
{"formula": "Ca4Al2Si2O11", "space_group": "C2", "property": "piezoelectric response", "method": {"name": "r²SCAN, from the Berry phases and stresses of strained cells, the Born charges and the vibrations at Γ, at 0 K", "program": "dft", "known_error": "In our tests of r²SCAN on three crystals like wurtzite, d₃₃ was 2 to 20% from the measured one, and a soft crystal's coefficients, or those whose electrons' and atoms' parts largely cancel, can be much further off."}, "notes": ["The coefficients are the independent ones of one domain, in Voigt's notation, with x along a and y in the plane of a and b. e is for a held strain, and d for a free crystal.", "The remaining notes are on the crystal's structure and ground state.", "The gap in r²SCAN is typically 20 to 30% too narrow, by our tests."], "caution": "Some of these results are doubtful; see the notes after them.", "values": {"largest_longitudinal_e_C_per_m2": 0.39, "largest_longitudinal_d_pC_per_N": 2.2, "largest_shear_d_pC_per_N": 4.6, "size_of_hydrostatic_d_pC_per_N": 0.2, "largest_longitudinal_g_mV_m_per_N": 13.6, "largest_thickness_coupling_k2_percent": 0.3, "largest_shear_thickness_coupling_k2_percent": 0.9, "largest_clamped_film_e31f_C_per_m2": 0.43, "largest_harvesting_figure_GPa": 1.2, "e_C_per_m2": {"e14": 0.06, "e16": 0.37, "e21": 0.29, "e22": -0.04, "e23": -0.21, "e25": -0.02, "e34": -0.03, "e36": -0.07}, "d_pC_per_N": {"d14": 2.0, "d16": 4.5, "d21": 1.5, "d22": -0.6, "d23": -0.7, "d25": -0.7, "d34": -0.6, "d36": -0.9}, "elastic_constants_GPa": {"C11": 272, "C12": 111, "C13": 60.6, "C22": 287, "C23": 64.4, "C33": 351, "C44": 75.9, "C55": 75.2, "C66": 92.2, "C15": 16.5, "C25": -18.4, "C35": -0.7, "C46": -21.4}}, "structure": {"cell": {"a": 9.146, "b": 5.206, "c": 9.125, "beta": 109.52}, "sites": [["Ca", "2a", 0, 0, 0], ["Ca", "2b", 0, 0.5685, 0.5], ["Ca", "4c", 0.2382, 0.5061, 0.2215], ["Al", "4c", 0.1277, 0.507, 0.8793], ["Si", "4c", 0.1095, 0.0157, 0.3389], ["O", "2a", 0, 0.5334, 0], ["O", "4c", 0.0163, 0.7931, 0.7535], ["O", "4c", 0.0203, 0.2893, 0.2812], ["O", "4c", 0.1662, 0.9541, 0.5193], ["O", "4c", 0.2249, 0.2251, 0.9906], ["O", "4c", 0.2483, 0.9957, 0.2622]], "relaxed_in": "r²SCAN", "starting_structure": "a calculated one from the Materials Cloud three-dimensional crystals database, as copied in the data set Massive Atomic Diversity"}, "ground_state": {"method": "r²SCAN", "program": "dft", "energy_above_hull_meV_per_atom": 34, "magnetic_order": "none"}, "notes_on_the_results": {"notes": ["The longitudinal e is largest in size along (x, y, z) = (0.82, 0.57, 0.00), at +0.39 C/m². Of that, −0.03 comes from the electrons with the atoms held, and +0.42 from the atoms' shifts, to which the vibration at 133 cm⁻¹ (58% Ca and 36% O, by kinetic energy) gives +0.26.", "A plate's most nearly longitudinal thickness vibration has a coupling k² of up to 0.3%, with the plate's normal along (x, y, z) = (0.83, 0.56, 0.00). Along it, the static permittivity with the cell held is 18.2, and the stiffness against stretching is 284 GPa. A shear thickness vibration's k² is up to 0.9%, with the normal along (x, y, z) = (0.99, 0.00, 0.11). Its motion is along (x, y, z) = (0.00, 1.00, 0.00), with an e of 0.37 C/m² in size and a stiffness at zero field of 87.4 GPa. The static permittivity along that normal is 19.1.", "In a film that its substrate holds in the plane, the transverse coefficient e₃₁,f, which is the charge on its faces for a stretch in the plane, is up to 0.43 C/m² in size, with the film's normal along (x, y, z) = (−0.85, 0.52, 0.12). With that normal, e₃₁,f is −0.43 C/m² for a stretch along (x, y, z) = (0.53, 0.80, 0.29), against −0.13 for one across that. Of the −0.43, −0.01 comes from the electrons with the atoms held, and −0.42 from the atoms' shifts, to which the vibration at 133 cm⁻¹ (58% Ca and 36% O, by kinetic energy) gives −0.30. The harvesting figure e₃₁,f²/ε is up to 1.2 GPa, with the normal along (x, y, z) = (−0.83, 0.52, 0.18), where the film's relative permittivity is 18.0.", "In size, the largest longitudinal d is 2.2 pC/N, along (x, y, z) = (0.83, 0.55, 0.00). The largest voltage coefficient g of a plate with electrodes on its faces, which is d over the free crystal's permittivity, both along its normal, is 13.6 mV m/N, along (x, y, z) = (0.82, 0.57, 0.00). The largest shear coefficient of any cut is 4.6 pC/N in size, with the field along (x, y, z) = (0.99, 0.00, 0.11), and the shear in a plane that contains the field. The hydrostatic coefficient, which is the polarisation that an equal pressure on all sides gives, is 0.2 pC/N in size. For a field along the polar axis, in whichever sense gives the larger result, the least of the three principal strain coefficients is −0.8 pC/N. That is no further from zero than its error of 0.8 pC/N, so its sign isn't settled."]}, "run_times": {"this_property": ["r²SCAN DFPT Γ-point phonons, permittivity and Born charges with their ground state (19 atoms, 64 k-points, further k-points of its own for the field's response): 36 s on 16 vCPUs (AMD EPYC).", "r²SCAN single point with Berry-phase polarisation, 5 runs (19 atoms, 5×5×5 k-mesh): 47 to 56 s each on 4 vCPUs (AMD EPYC), summing to 4.4 min.", "r²SCAN single point with Berry-phase polarisation, 4 runs (19 atoms, 5×5×5 k-mesh): 27 to 32 s each on 16 vCPUs (AMD EPYC), summing to 2.0 min.", "Together these used 59 vCPU-minutes."]}}